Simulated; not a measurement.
{"formula": "RbAgTe", "space_group": "P6_3/mmc", "property": "lattice thermal conductivity", "of": {"temperature_K": 600}, "method": {"name": "the phonons' Boltzmann equation with three-phonon, four-phonon and isotope scattering, and wave-like tunnelling between branches, on forces from r²SCAN+rVV10", "program": "The DFT code, phono3py 4.13 and FourPhonon 1.3, with our own scripts for the force constants", "known_error": "In our tests near 300 K, some in PBEsol, crystals that were too anharmonic for this method or had imaginary modes came out at 0.3 to 4 times the measured value."}, "notes": ["The crystal is taken as perfectly ordered, and any mixing of its elements on one kind of site, as in a solid solution, would usually lower the conductivity, and greatly if their masses differ widely.", "Wavevectors q are in the reciprocal axes of the conventional cell.", "The values leave out spin–orbit coupling.", "The remaining notes are on the crystal's structure and ground state.", "r²SCAN+rVV10 puts Cu's and Ag's filled d levels too high, so such a compound's gap is typically 0.6 to 1.1 eV too narrow, and can close.", "With spin–orbit coupling a gap in r²SCAN+rVV10 is usually too narrow, so it needn't be nearer the real one than the gap without."], "caution": "Some of these results are doubtful; see the notes after them.", "structure": {"cell": {"a": 4.796, "c": 10.058}, "sites": [["Rb", "2a", 0, 0, 0], ["Ag", "2c", "1/3", "2/3", 0.25], ["Te", "2d", "1/3", "2/3", 0.75]], "relaxed_in": "r²SCAN+rVV10", "starting_structure": "a calculated one from the Open Quantum Materials Database"}, "values": {"conductivity_W_per_m_K": null}, "ground_state": {"method": "r²SCAN+rVV10", "program": "dft", "energy_above_hull_meV_per_atom": 0, "magnetic_order": "none"}, "notes_on_the_results": {"notes": ["The conductivity isn't settled, since in displacements as large as thermal motion's at 600 K the cubic forces are 39.8% of the harmonic ones, and we trust force constants of the lattice at rest only up to 30%. The fitted force constants give no imaginary phonon.", "Its phonons' widths are on average 8.3% of their frequencies, where we trust this perturbation theory only up to 8%. Without four-phonon scattering, whose calculated rates are unsure once they are so high, the mean width would be 5.4%. The solution itself came to 0.66 W/(m K), as a mean over directions. That and the figures below may be far off, and count as no values. In our tests, crystals that were too anharmonic mostly came out at 0.4 to 0.9 times their measured conductivities, but CuI at 4 times. The force constants were fitted to the forces in 92 randomly displaced supercells, with Born charges found by perturbation theory with r²SCAN.", "By direction, the solution came to 0.80 W/(m K) in the plane of a and b, and 0.39 along c.", "The heat capacity is 1.24 MJ/(m³ K). In displacements as large as classical thermal motion's, the cubic forces are 40% of the harmonic ones. The strongest bonds set that figure, which says little of a loosely held atom. Over all the modes, most of which carry little heat, the phonons' widths are on average 8.3% of their frequencies, and would be 5.4% without four-phonon scattering. Four-phonon collisions make 28% of the scattering of those that carry the heat.", "Half of the heat is carried by phonons below 33 cm⁻¹, and nine tenths below 68, in a spectrum that reaches 157 and whose widest gap runs from 114 to 129. Half is carried by free paths of over 10 nm, in modes that hold 1.0% of the heat capacity. Half is carried by phonons that are faster than 1.6 km/s, and half by those that live longer than 5.0 ps. These medians follow whichever modes still carry the heat, so more scattering can raise them. Those figures are of the mean over directions. In the worst one, half of the heat is carried by modes that hold 0.57% of the heat capacity, and the carriers' velocities have a median component that way of 1.1 km/s, and their lifetimes a median of 5.5 ps. In the best, those are 0.60%, 1.5 km/s and 4.9 ps.", "By frequency, in steps of 10 cm⁻¹ from zero, the shares of the heat are 5, 23, 15, 21, 14, 8, 5 and 4%, with 5% above 80. By branch, counted from the lowest at each wavevector, the first 6 carry 16, 20, 30, 4, 14 and 5%, and the other 12 together 11%.", "These are the 8 modes with the largest shares of the heat on this mesh of 2,023 wavevectors, each with its number of equivalent wavevectors, its frequency, speed and lifetime, and their joint share: branch 3 at q = (1/17, 0, 0), ×6, 17 cm⁻¹, 3.6 km/s, 38 ps, 9.1%; branch 2 at q = (1/17, 0, 0), ×6, 9 cm⁻¹, 1.8 km/s, 64 ps, 4.0%; branch 1 at q = (1/17, 0, 1/7), ×12, 11 cm⁻¹, 1.6 km/s, 38 ps, 3.1%; branch 3 at q = (1/17, 0, 1/7), ×12, 20 cm⁻¹, 3.2 km/s, 8.8 ps, 3.1%; branch 3 at q = (0, 0, 1/7), ×2, 11 cm⁻¹, 2.2 km/s, 76 ps, 2.7%; branch 3 at q = (1/17, 1/17, 1/7), ×12, 31 cm⁻¹, 3.2 km/s, 8.2 ps, 2.3%; branch 3 at q = (1/17, 1/17, 0), ×6, 29 cm⁻¹, 3.4 km/s, 12 ps, 2.0%; branch 5 at q = (2/17, 1/17, 2/7), ×24, 48 cm⁻¹, 2.9 km/s, 5.1 ps, 2.0%. The modes nearest Γ also stand for the longer waves that the mesh misses, so their shares, and those of the lowest frequencies, depend on the mesh. The four-phonon rates are sampled at random, so the lifetime and share of a mode that is scattered mostly that way can be far off.", "It would be 44% higher without four-phonon scattering, the same with one isotope of each element, and 1% lower by relaxation times, which treat every collision as resisting the flow. Tunnelling between modes gives 11% of it, or 0.07 W/(m K), which is left out of the shares of the heat above. Our own correction for the longest sound waves, which phono3py's mesh samples poorly, gives 10% of the conductivity. In grains of 100 nm, whose walls scatter every phonon, it is 0.54 W/(m K), or 82% as much. That includes 0.07 W/(m K) of tunnelling, which was calculated again with the walls' scattering added to the modes' widths. Of the heat in those grains, tunnelling aside, half is carried below 36 cm⁻¹ and nine tenths below 72, and the lowest three branches carry 58%. With tunnelling, the conductivity within such a grain is 0.66 W/(m K) along a, 0.66 along b and 0.32 along c. Tunnelling isn't calculated again for the mean values without four-phonon scattering and with one isotope of each element, but is held at 0.07 W/(m K).", "By the fitted force constants, the lowest optical mode at Γ is 40 cm⁻¹, moving the atoms mostly perpendicular to c, with 51% of its kinetic energy on Ag and 49% on Te; and the lowest mode of the waves that double the cell, at A, is 26 cm⁻¹, moving the atoms mostly perpendicular to c, with 42% of its kinetic energy on Te, 38% on Ag and 20% on Rb. Under 40 cm⁻¹ the fit can be off by tens of cm⁻¹, and can hide a weak instability. A mode can be low because its atoms are heavy, so these shares needn't show which atom is held most loosely.", "At 600 K its phonons are strongly damped. Heat then also shifts their frequencies, which is left out, and can change the value by a third or more.", "A separate calculation of its harmonic spectrum, by frozen waves, found no imaginary mode at its own wavevectors."]}, "run_times": {"this_property": ["Drawing of randomly displaced supercells: 1 s on 4 vCPUs (AMD EPYC).", "r²SCAN+rVV10 single point, 52 runs: from 8 s (30 atoms, 8 k-points) to 45 s (30 atoms, 30 k-points) on 16 vCPUs, summing to 14 min.", "r²SCAN+rVV10 single point, 44 runs: from 18 s (18 atoms, 2×2×2 k-mesh) to 48 s (18 atoms, 16 k-points) on 4 vCPUs (Intel Xeon), summing to 27 min.", "r²SCAN DFPT permittivity and Born charges with their ground state (6 atoms, 147 k-points, 324-point k-mesh for the density and further k-points of its own for the field's response): 4.7 min on 4 vCPUs (Intel Xeon).", "phono3py and FourPhonon, phonon Boltzmann transport with three-phonon scattering and randomly sampled four-phonon processes, after a fit of force constants to given forces (6 atoms, 2,023 three-phonon q-points): 1.9 min on 16 vCPUs (Intel Xeon).", "Together these used 6.2 vCPU-hours."]}}